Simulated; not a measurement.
{"formula": "BaMn2As2", "space_group": "I4/mmm", "property": "sound speeds, the Debye temperature, and rough estimates of the thermal conductivity", "method": {"name": "Christoffel's equation for sound, starting from the crystal as relaxed in revTPSS", "program": "VASP 6.6.1", "in_general": "The elastic constants, from strained cells in the ground state's own method, give the speeds and the Debye temperature. Cahill's model gives the conductivity of a glass, and Slack's formula a rough one for the crystal, with no scattering calculated and the anharmonicity guessed from Poisson's ratio. In our test on 51 measured crystals, with r²SCAN's elastic constants, Slack's was typically off by a factor of 2.6, either way. The ground state's own program gives the stresses. Our own scripts fit the elastic constants to them, and apply the published formulas."}, "structure": {"cell": {"a": 4.061, "c": 13.239}, "sites": [["Ba", "2a", 0, 0, 0], ["Mn", "4d", 0, 0.5, 0.25], ["As", "4e", 0, 0, 0.359]], "relaxed_in": "revTPSS", "starting_structure": "a calculated one from the Materials Project"}, "values": {"longitudinal_sound_speed_of_a_polycrystal_in_km/s": null, "shear_sound_speed_of_a_polycrystal_in_km/s": null, "Debye_mean_of_the_sound_speeds_in_km/s": null, "highest_sound_speed_in_any_direction_in_km/s": null, "lowest_sound_speed_in_any_direction_in_km/s": null, "acoustic_impedance_of_a_polycrystal_in_MRayl": null, "Debye_temperature_from_the_elastic_constants_in_K": null, "least_lattice_thermal_conductivity_at_300_K_by_Cahill's_model_in_W/(m_K)": null, "lattice_thermal_conductivity_at_300_K_by_Slack's_formula_in_W/(m_K)": null}, "notes_on_the_results": {"notes": ["Sound, from the elastic constants by VASP's revTPSS: not settled, since a strained cell's calculation failed."]}, "run_times": {"this_calculation": ["The learned potential PET-OMat, finite-difference Hessian to precondition DFT's relaxation (5 atoms): 11 s on 4 vCPUs (AMD EPYC).", "VASP, revTPSS relaxation in a fixed cell for the elastic constants, unfinished (5 atoms, 17×17×17 k-mesh, spin-polarised): 5.0 h on 32 vCPUs (AMD EPYC).", "Together these used 160 vCPU-hours."]}}